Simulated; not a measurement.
{"material": "ZrO2, as a (001) film at +3% biaxial strain", "wanted": "its permittivity, stiffness and piezoelectric constants", "series": ["Fluorite oxides, in a cell of 32 formula units, as a (001) film at +3% strain: the host changes", "ZrO2, in a cell of 32 formula units, as a (001) film: the strain changes", "ZrO2, in a cell of 32 formula units, as a film at +3% strain: the film's plane changes"], "method": "Plane-wave PAW DFT in our DFT code, at 0 K, in a neutral periodic cell of 32 formula units, Zr32O64, with a smooth cutoff centred at 570 eV (510 in HSE06). Structures were searched with the learned potential PET-MAD, and relaxed on the forces of r²SCAN+rVV10. The film is a bulk cell with no surfaces, whose plane is held at this strain from the same composition's stress-free polar phase (positive is tensile). It can stretch and shear out of that plane. The other phases are clamped to that plane, each in the lowest of the orientations that fit it best. One that wasn't found may last in an orientation that fits less well. Values in r²SCAN, PBEsol and LDA are each relaxed again in that functional, on its own lattice. Gaps are between the last filled and the first empty level on four k-points that include Γ, after a search for lower electronic states, and HSE06's are on the r²SCAN+rVV10 structures. Optical permittivities and Born charges are by perturbation theory, on k-points that our DFT code refines. The ions' harmonic response, the stiffness and the Berry phases are by finite differences on the k-point (¼, ¼, ¼).", "definitions": "Permittivities are relative and at fixed strain, stiffnesses are at fixed field, and piezoelectric constants are the proper ones. All are those of one domain, with no part from moving walls, hopping defects or a change of phase. Axes 1, 2 and 3 are x, y and z, which lie along or near each cell's a, b and c. In the polar phase a is the long axis, and c points along the polarisation as counted from the fluorite structure. The tetragonal phase has a cell like the fluorite's, and its fourfold axis is that of its largest shift, which is usually a. d33f is along the normal of the film, with the plane across it clamped. A mean is a third of the trace. Stiffnesses are the slopes of the stress in the strained state, and C13 is that of σ3. The effective polar frequency is that at which one vibration with all the Born charges' strength would give the ions' part of the permittivity. The shifts are means along axis 3, for a field or a strain along it, and linearity is tested only there. Coordinations are Hoppe's effective ones.", "known_errors": ["Mean errors of r²SCAN+rVV10 against measurements at room temperature, with marks that were set beforehand: monoclinic and polar fluorites' static permittivity, 17% on 4 values (mark 25%); bulk yttria-stabilised zirconia's static permittivity, 21% on 4 values (mark 20%) and 44% on 1 change with doping, which misses; doped tetragonal and cubic films' static permittivity, 41% on 6 values (mark 25%), which misses; yttria-stabilised zirconia's optical permittivity, 9% on 1 value (mark 10%).", "For HfO2 and its alloys alone, the sizes were off by these amounts: static permittivity −31 to +145% (8 values).", "For ZrO2 and its alloys alone, the sizes were off by these amounts: static permittivity −11 to +27% (6 values); optical permittivity +9% (1 value).", "Laboratories differ by up to about half on these permittivities. Stiffnesses, piezoelectric constants, strained films and uncompensated vacancies weren't checked against measurements.", "Against denser k-meshes, in one or two doped cells, the semilocal permittivities, stiffnesses and e33 moved by 0.2% at most, and the shears' e by under 2%, but the one k-point splits tetragonal HfO2's two equal principal values by up to 6%.", "In 16 polar cells VASP, along our DFT code's patterns of shifts, differed on average by 2.9% in the ions' part of ε33, 3.7% in e33 and 0.6% in C33.", "In 3 doped hafnias, the standard deviation between two or three quasi-random arrangements was 0 to 2% in the monoclinic phase's mean static permittivity, 1 to 5% in the polar one's, 18 to 39% in the tetragonal one's and 7 to 43% in e33.", "In 5 doped zirconias, the standard deviation between two or three quasi-random arrangements was 0 to 1% in the monoclinic phase's mean static permittivity, 1 to 10% in the polar one's, 2 to 7% in the tetragonal one's and 3 to 32% in e33."], "doubts": ["Some of these results are doubtful; see the notes after them."], "phases": {"polar orthorhombic (Pca2₁)": {"mean_static_permittivity": {"r²SCAN+rVV10": 29.1, "r²SCAN": 30.4, "PBEsol": 30.8, "LDA": 28.1}, "static_permittivity_normal_to_the_film": {"r²SCAN+rVV10": 30.0, "r²SCAN": 31.6, "PBEsol": 31.0, "LDA": 28.2}, "static_permittivity_11_22_33": {"r²SCAN+rVV10": [22.4, 34.8, 30.0], "r²SCAN": [22.2, 37.5, 31.6], "PBEsol": [24.0, 37.4, 31.0], "LDA": [23.2, 32.9, 28.2]}, "mean_optical_permittivity": {"r²SCAN+rVV10": 5.04, "r²SCAN": 5.01, "PBEsol": 5.51, "LDA": 5.51}, "e33_C_per_m2": {"r²SCAN+rVV10": -2.57, "r²SCAN": -2.54, "PBEsol": -2.5, "LDA": -2.62}, "e31_C_per_m2": {"r²SCAN+rVV10": -3.83, "r²SCAN": -4.39, "PBEsol": -3.73, "LDA": -2.96}, "e32_C_per_m2": {"r²SCAN+rVV10": -2.47, "r²SCAN": -2.59, "PBEsol": -2.42, "LDA": -2.2}, "e15_C_per_m2": {"r²SCAN+rVV10": -0.73, "r²SCAN": -0.84, "PBEsol": -0.76, "LDA": -0.61}, "e24_C_per_m2": {"r²SCAN+rVV10": 0.44, "r²SCAN": 0.35, "PBEsol": 0.48, "LDA": 0.53}, "d33f_pm_per_V": {"r²SCAN+rVV10": -7.84, "r²SCAN": -7.72, "PBEsol": -7.9, "LDA": -8.15}, "C11_C22_C33_GPa": {"r²SCAN+rVV10": [168, 341, 328], "r²SCAN": [114, 334, 329], "PBEsol": [170, 329, 316], "LDA": [245, 352, 321]}, "C23_C13_C12_GPa": {"r²SCAN+rVV10": [99, 45, 30], "r²SCAN": [96, 28, 9], "PBEsol": [98, 50, 34], "LDA": [105, 74, 67]}, "C44_C55_C66_GPa": {"r²SCAN+rVV10": [79, 54, 86], "r²SCAN": [76, 36, 75], "PBEsol": [75, 51, 82], "LDA": [81, 70, 98]}, "gap_eV": {"r²SCAN+rVV10": 4.44, "r²SCAN": 4.5, "PBEsol": 3.91, "LDA": 3.87, "HSE06": 5.56}, "lattice_constants_A": {"r²SCAN+rVV10": [5.429, 5.213, 5.002], "r²SCAN": [5.445, 5.224, 5.022], "PBEsol": [5.415, 5.202, 4.985], "LDA": [5.37, 5.167, 4.936]}, "what_explains_them_in_r²SCAN+rVV10": {"volume_per_cation_site_A3": 35.39, "density_g_per_cm3": 5.782, "by_element": {"Zr": {"coordination": 6.4, "bond_A": 2.158, "bader_charge_e": 2.69, "mean_born_charge_e": 5.37, "shift_against_O_pm_per_MV_per_cm": 1.07, "shift_against_O_pm_per_percent_of_strain": -1.71}, "O": {"coordination": 3.3, "bond_A": 2.159, "bader_charge_e": -1.35, "mean_born_charge_e": -2.69}}, "mean_stress_in_the_plane_GPa": 11.0, "anions'_mean_polar_shift_A": 0.243, "effective_polar_frequency_per_cm": 275, "ions'_part_of_the_permittivity_33": {"linear": 25.0, "between fields of ±1 MV/cm": 25.0}, "with_the_ions_clamped": {"e33_C_per_m2": 0.59, "C33_GPa": 397}, "ions'_part_of_e33_C_per_m2": {"linear": -3.16, "between strains of ±0.5%": -3.16}}}, "tetragonal (P4₂/nmc)": {"not_found": "It distorted past our own limits for counting it as that phase. It ended 0.33 Å rms from the pure tetragonal phase, with 0 atoms over 0.7 Å from its sites, and 41% of the way to the polar phase."}, "monoclinic (P2₁/c)": {"orientation": "It has its long axis (when stress-free) in the film's plane and its twofold axis in the film's plane.", "mean_static_permittivity": {"r²SCAN+rVV10": 20.0, "r²SCAN": 20.5, "PBEsol": 20.9, "LDA": 19.7}, "static_permittivity_normal_to_the_film": {"r²SCAN+rVV10": 22.2, "r²SCAN": 22.6, "PBEsol": 23.2, "LDA": 22.0}, "static_permittivity's_principal_values": {"r²SCAN+rVV10": [16.9, 21.0, 22.2], "r²SCAN": [17.3, 21.5, 22.7], "PBEsol": [17.7, 21.8, 23.3], "LDA": [16.7, 20.5, 22.0]}, "mean_optical_permittivity": {"r²SCAN+rVV10": 4.86, "r²SCAN": 4.84, "PBEsol": 5.29, "LDA": 5.27}, "gap_eV": {"r²SCAN+rVV10": 4.18, "r²SCAN": 4.21, "PBEsol": 3.64, "LDA": 3.61, "HSE06": 5.25}, "lattice_constants_A": {"r²SCAN+rVV10": [5.429, 5.213, 5.113], "r²SCAN": [5.445, 5.224, 5.127], "PBEsol": [5.415, 5.202, 5.105], "LDA": [5.37, 5.167, 5.067]}, "what_explains_them_in_r²SCAN+rVV10": {"angles_deg": [90.0, 99.5, 90.0], "volume_per_cation_site_A3": 35.68, "density_g_per_cm3": 5.735, "by_element": {"Zr": {"coordination": 6.6, "bond_A": 2.146, "bader_charge_e": 2.68, "mean_born_charge_e": 5.29, "shift_against_O_pm_per_MV_per_cm": 0.67}, "O": {"coordination": 3.4, "bond_A": 2.149, "bader_charge_e": -1.34, "mean_born_charge_e": -2.64}}, "mean_stress_in_the_plane_GPa": 3.8, "effective_polar_frequency_per_cm": 342, "ions'_part_of_the_permittivity_33": {"linear": 17.2, "between fields of ±1 MV/cm": 17.3}}}}, "changes": {"from": "ZrO2, as a (001) film at 0% biaxial strain", "the polar phase's static permittivity normal to the film": {"r²SCAN+rVV10": 3.3, "r²SCAN": 4.0, "PBEsol": 3.6, "LDA": 2.7, "methods_agree_on_the_sign": "yes"}, "the polar phase's e33, in C/m²": {"r²SCAN+rVV10": -0.91, "r²SCAN": -1.05, "PBEsol": -0.93, "LDA": -0.84, "methods_agree_on_the_sign": "yes"}, "the polar phase's d33 with its plane clamped, in pm/V": {"r²SCAN+rVV10": -3.42, "r²SCAN": -3.81, "PBEsol": -3.6, "LDA": -3.38, "methods_agree_on_the_sign": "yes"}}, "r²SCAN+rVV10_structure_of_the_polar_phase": {"cell_A": [[10.858, 0.0, 0.0], [0.0, 10.425, 0.0], [-0.005, -0.003, 10.003]], "fractional_positions": {"Zr": "0.9853 0.9934 0.0000; 0.9853 0.9934 0.5000; 0.0147 0.7565 0.7500; 0.0147 0.7565 0.2500; 0.9853 0.4934 0.0000; 0.9853 0.4934 0.5000; 0.0147 0.2565 0.7500; 0.0147 0.2565 0.2500; 0.7648 0.9935 0.7500; 0.7648 0.9935 0.2500; 0.7352 0.7566 0.0000; 0.7352 0.7566 0.5000; 0.7648 0.4935 0.7500; 0.7648 0.4935 0.2500; 0.7352 0.2566 0.0000; 0.7352 0.2566 0.5000; 0.4853 0.9934 0.0000; 0.4853 0.9934 0.5000; 0.5147 0.7565 0.7500; 0.5147 0.7565 0.2500; 0.4853 0.4934 0.0000; 0.4853 0.4934 0.5000; 0.5147 0.2565 0.7500; 0.5147 0.2565 0.2500; 0.2648 0.9935 0.7500; 0.2648 0.9935 0.2500; 0.2352 0.7566 0.0000; 0.2352 0.7566 0.5000; 0.2648 0.4935 0.7500; 0.2648 0.4935 0.2500; 0.2352 0.2566 0.0000; 0.2352 0.2566 0.5000", "O": "0.8574 0.8615 0.8760; 0.8926 0.8615 0.6260; 0.8574 0.8615 0.3760; 0.8926 0.8615 0.1260; 0.9314 0.5946 0.8254; 0.8187 0.5947 0.5753; 0.9314 0.5946 0.3254; 0.8187 0.5947 0.0753; 0.8574 0.3615 0.8760; 0.8926 0.3615 0.6260; 0.8574 0.3615 0.3760; 0.8926 0.3615 0.1260; 0.9314 0.0946 0.8254; 0.8187 0.0947 0.5753; 0.9314 0.0946 0.3254; 0.8187 0.0947 0.0753; 0.6074 0.8885 0.8761; 0.6426 0.8885 0.6261; 0.6074 0.8885 0.3761; 0.6426 0.8885 0.1261; 0.6813 0.6554 0.8253; 0.5687 0.6554 0.5753; 0.6813 0.6554 0.3253; 0.5687 0.6554 0.0753; 0.6074 0.3885 0.8761; 0.6426 0.3885 0.6261; 0.6074 0.3885 0.3761; 0.6426 0.3885 0.1261; 0.6813 0.1554 0.8253; 0.5687 0.1554 0.5753; 0.6813 0.1554 0.3253; 0.5687 0.1554 0.0753; 0.3574 0.8615 0.8760; 0.3926 0.8615 0.6260; 0.3574 0.8615 0.3760; 0.3926 0.8615 0.1260; 0.4314 0.5946 0.8254; 0.3187 0.5947 0.5753; 0.4314 0.5946 0.3254; 0.3187 0.5947 0.0753; 0.3574 0.3615 0.8760; 0.3926 0.3615 0.6260; 0.3574 0.3615 0.3760; 0.3926 0.3615 0.1260; 0.4314 0.0946 0.8254; 0.3187 0.0947 0.5753; 0.4314 0.0946 0.3254; 0.3187 0.0947 0.0753; 0.1074 0.8885 0.8761; 0.1426 0.8885 0.6261; 0.1074 0.8885 0.3761; 0.1426 0.8885 0.1261; 0.1813 0.6554 0.8253; 0.0687 0.6554 0.5753; 0.1813 0.6554 0.3253; 0.0687 0.6554 0.0753; 0.1074 0.3884 0.8761; 0.1426 0.3885 0.6261; 0.1074 0.3885 0.3761; 0.1426 0.3885 0.1261; 0.1813 0.1554 0.8253; 0.0687 0.1554 0.5753; 0.1813 0.1554 0.3253; 0.0687 0.1554 0.0753"}}, "notes_on_the_results": {"doubts": ["The polar phase's softest strain has a modulus of 49 GPa in r²SCAN+rVV10, 32 GPa in r²SCAN, 46 GPa in PBEsol and 64 GPa in LDA, so the constants d that involve it are uncertain."]}, "run_times": ["one phase's search with PET-MAD, and its r²SCAN+rVV10 relaxations in our DFT code, 3 runs (96 atoms): 53 to 91 s each on 4 vCPUs (AMD EPYC).", "one phase's r²SCAN+rVV10 relaxations in our DFT code as a clamped film, with starts and steps from PET-MAD, 3 runs (96 atoms): 71 to 203 s each on 4 vCPUs (AMD EPYC).", "r²SCAN+rVV10 relaxations and responses to fields and strains, for 2 phases, in our DFT code (96 atoms): 2,271 s on 8 vCPUs (AMD EPYC).", "the phases relaxed again in r²SCAN, in our DFT code, with steps from PET-MAD (96 atoms): 155 s on 4 vCPUs (AMD EPYC).", "r²SCAN relaxations and responses to fields and strains, for 2 phases, in our DFT code (96 atoms): 1,504 s on 8 vCPUs (AMD EPYC).", "the phases relaxed again in PBEsol, in our DFT code, with steps from PET-MAD (96 atoms): 103 s on 4 vCPUs (AMD EPYC).", "PBEsol relaxations and responses to fields and strains, for 2 phases, in our DFT code (96 atoms): 1,284 s on 8 vCPUs (AMD EPYC).", "the phases relaxed again in LDA, in our DFT code, with steps from PET-MAD (96 atoms): 127 s on 4 vCPUs (AMD EPYC).", "LDA relaxations and responses to fields and strains, for 2 phases, in our DFT code (96 atoms): 1,174 s on 8 vCPUs (AMD EPYC).", "HSE06 single points in our DFT code, with a search for lower electronic states (96 atoms): 17 s on one H200."]}